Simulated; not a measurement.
{"formula": "CuSO4", "space_group": "C2/c", "property": "relaxed structure and formation energy", "method": {"name": "r²SCAN", "program": "dft", "known_error": "On oxides and halides in our tests, it missed measured formation enthalpies by 0.07 eV per atom and volumes by 1% on average. Its competing phases and elements may have used any of our builds. Put on one zero, their energies agreed within 0.13 meV per atom in nine of ten, but about one magnetic run in fifty ended in another state."}, "notes": ["A learned potential took the relaxation's first steps, and DFT finished it. No distortion of lower symmetry was looked for, except any that an order of spins or orbitals brings, so the crystal may be unstable against one.", "The hull is built from a list of measured and predicted phases of these elements, in the same method. Most of those were relaxed by a learned potential and then loosely by DFT, which in a few left the potential's cell as it was.", "In our tests the cohesive energies of 22 transition metals missed by 0.4 eV per atom on average, and a compound carries its elements' errors in proportion.", "A label such as O1 counts that element's sites, in the structure's order.", "The formation energy is relative to fcc Cu, orthorhombic S₈ and O₂ molecules.", "r²SCAN can choose the wrong magnetic order, or give one to a crystal that really has none."], "caution": "Some of these results are doubtful; see the notes after them.", "structure": {"cell": {"a": 7.618, "b": 5.432, "c": 7.477, "beta": 97.14}, "sites": [["Cu", "4c", 0.25, 0.25, 0], ["S", "4e", 0, 0.0881, 0.25], ["O", "8f", 0.0219, 0.243, 0.091], ["O", "8f", 0.1623, 0.0637, 0.7871]], "relaxed_in": "r²SCAN", "before_relaxation": {"source": "a calculated one from the Alexandria database", "space_group": "C2/c", "cell": {"a": 7.689, "b": 5.65, "c": 7.604, "beta": 97.74}, "sites": [["Cu", "4c", 0.25, 0.25, 0], ["S", "4e", 0, 0.0852, 0.25], ["O", "8f", 0.0241, 0.2358, 0.0936], ["O", "8f", 0.1623, 0.061, 0.7905]]}}, "values": {"formation_energy_eV_per_atom": -1.213, "energy_above_hull_meV_per_atom": 6, "cohesive_energy_eV_per_atom": 4.25, "band_gap_eV": 1.8, "gap_is_direct": false, "least_direct_gap_eV": 1.83, "density_g_per_cm3": 3.45, "volume_Å3_per_atom": 12.79, "magnetic_order": "antiferromagnetic", "kind_of_order_is_decided_in_this_method": true, "net_moment_μB_per_formula_unit": 0.0, "dimensions_of_bonding": 3, "is_polar": false, "nearest_neighbours_Å": {"S–O": 1.48, "Cu–O": 1.93}, "neighbours": {"Cu": "4 O (2 at 1.93 and 2 at 1.94 Å) [CuO₄ square]", "S": "4 O at 1.48 Å", "O1": "1 S at 1.48 Å and 1 Cu at 1.94 Å (S–O–Cu 119°)", "O2": "1 S at 1.48 Å and 1 Cu at 1.93 Å (S–O–Cu 130°)"}, "lowest_mixture_of_other_formulas": [{"formula": "CuS2O7", "space_group": "P-1", "share_of_atoms": 0.556, "formation_energy_eV_per_atom": -1.213, "structure_is_by_analogy": true}, {"formula": "Cu2O(SO4)", "space_group": "C2/m", "share_of_atoms": 0.444, "formation_energy_eV_per_atom": -1.089, "structure_is_from": "the Materials Project"}], "energy_above_that_mixture_meV_per_atom": -55}, "measured": ["Measured on CuSO4 (Pnma): cohesive energy 4.1201 eV per atom (298 K).", "Measured on CuSO4 (Pnma): cohesive energy 2385.2 kJ/mol (standard enthalpy of atomisation at 298 K).", "Measured on CuSO4 (Pnma): cohesive energy 2385.2 kJ/mol, or 4.1201 eV per atom (298 K).", "Measured on CuSO4 (chalcocyanite, Pnma): density 3.89 g/cm³ (calculated from the cell, X-ray cell).", "Measured on CuSO4 (orthorhombic, Pnma): formation enthalpy -769.9 kJ/mol, or -1.33 eV/atom (298 K).", "Measured on CuSO4 (chalcocyanite, Pnma): formation enthalpy -184.36 kcal/mol, or -1.3324 eV/atom.", "Measured on CuSO4 (Pnma): formation enthalpy -772.2 kJ/mol, or -1.334 eV/atom (298.15 K).", "Measured on CuSO4 (Pnma): volume 11.30 Å³/atom (diffraction).", "Measured on CuSO4 (Pnma): volume 11.27 Å³/atom (100 K, diffraction).", "Measured on CuSO4 (Pnma): volume 11.36 Å³/atom (diffraction)."], "notes_on_the_results": {"notes": ["Through its 4 O, Cu shares corners with 4 S. Through its 4 O, S shares corners with 4 Cu.", "The crystal lies 6 meV per atom above another structure of this formula, a measured one (COD 9009830) in space group Pnma. That structure has a formation energy of −1.219 eV per atom and 11.3 Å³ per atom, and is listed with 24 atoms in its primitive cell. On its own mesh of k-points, that structure's gap is 1.1 eV in r²SCAN (a full calculation may find another magnetic order, and a gap that differs by about 1 eV).", "The relaxed crystal is itself among the listed phases, one from Alexandria.", "The band gap is indirect, from the zone-boundary point k = (0.5, 0.5, −0.5) to a point near k = (0.5, 0.13, −0.5). The least direct gap lies at the zone-boundary point k = (0.5, 0.5, −0.5). Here k is in the reciprocal axes of the conventional cell.", "Without a U, the gap in r²SCAN of a compound with moments on an open d shell can be several times too narrow."]}, "run_times": {"relaxation_and_ground_state": ["The learned potential PET-MAD, first guess at the structure, which DFT may not use (12 atoms): 13 s on 4 vCPUs (AMD EPYC).", "r²SCAN single point, 11 runs: from 6 s (12 atoms, 48 k-points, light settings) to 22 s (24 atoms, 25 k-points, spin-polarised, light settings) on 4 vCPUs, summing to 2.3 min.", "r²SCAN single point, 4 runs (spin-polarised): from 4 s (24 atoms, 32 k-points, light settings) to 16 s (12 atoms, 256 k-points) on 16 vCPUs (AMD EPYC), summing to 39 s.", "r²SCAN relaxation (12 atoms, 63 k-points, spin-polarised, 7 steps): 11 s on 16 vCPUs (AMD EPYC).", "r²SCAN single point with band energies, 2 runs (12 atoms, 256 k-points, spin-polarised): 16 s (bands at 76 k-points) and 20 s (bands at 216 k-points) on 16 vCPUs (AMD EPYC).", "Together these used 33 vCPU-minutes."]}}